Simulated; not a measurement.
{"formula": "La3Ni2RhSn3", "space_group": "P-62m", "property": "orbital make-up of the electronic states", "method": {"name": "r²SCAN, with Löwdin's projections of the states", "program": "our DFT code", "known_error": "In our tests on 61 crystals, our DFT code and VASP agreed within 0.05 eV on a centre and 1 point on a share nine times in ten, but another choice of orbitals often changes a share by 10 to 60% of itself, and typically moves a centre by 0.1 eV, or by 0.3 for an early metal's d and 0.7 for a metal's p."}, "notes": ["Our DFT code projects the states on free atoms' orbitals, made orthogonal by Löwdin's method, and our own script averages over energy, so counts and shares are approximate.", "A shell's centre is the mean energy of the middle 80% of its filled states, over all its element's atoms, and its marks are the means around their 10% and 90% points. Its count includes its share of the bonds, so a formally empty shell has one too.", "Energies are from the Fermi level, and states are counted down to −12 eV, or −17 for La 5d, Sn 5s and Sn 5p. A shell may have gaps between its marks, so its centre is a mean and needn't be a level. Weight in a distant band can pull a mark far out, and the centre too.", "Densities of states are of both spins, and are converged to about 5%, except beside narrow peaks and in dips. Those at the Fermi level are averaged over about 0.1 eV, so beside a steep edge they take in its tail.", "The rest of the states lies in shells that aren't named, such as most elements' outer s, or in no orbital, as between the atoms. Most metals' empty p shells aren't projected on, so their neighbours' counts and shares take in part of that weight.", "The d shell of La is wide enough to take in part of the neighbours' states, so its weight in the filled states and at the Fermi level can be too high.", "The f shell of La is empty in the free atom, so its count is mixed in from other states, and its weight in the filled states and at the Fermi level depends much on the projection.", "These states are calculated without spin–orbit coupling, which would split Sn 5p."], "structure": {"cell": {"a": 7.47, "c": 4.191}, "sites": [["La", "3f", 0.4181, 0, 0], ["Ni", "2d", "1/3", "2/3", 0.5], ["Rh", "1a", 0, 0, 0], ["Sn", "3g", 0.7514, 0, 0.5]], "relaxed_in": "r²SCAN", "starting_structure": "a calculated one from the Open Quantum Materials Database"}, "values": {"filled_shells": {"La 5d": {"electrons_per_atom": 2.3, "centre_eV": -2.2, "lower_mark_eV": -6.0, "upper_mark_eV": -0.4}, "La 4f": {"electrons_per_atom": 0.2, "centre_eV": -1.38, "lower_mark_eV": -3.3, "upper_mark_eV": -0.3}, "Ni 3d": {"electrons_per_atom": 8.9, "centre_eV": -1.61, "lower_mark_eV": -2.2, "upper_mark_eV": -0.9}, "Rh 4d": {"electrons_per_atom": 8.4, "centre_eV": -2.31, "lower_mark_eV": -3.8, "upper_mark_eV": -1.1}, "Sn 5s": {"electrons_per_atom": 1.3, "centre_eV": -7.47, "lower_mark_eV": -9.0, "upper_mark_eV": -4.4}, "Sn 5p": {"electrons_per_atom": 2.8, "centre_eV": -2.48, "lower_mark_eV": -5.4, "upper_mark_eV": -0.5}}, "states_at_the_fermi_level_per_eV_per_atom": 0.37, "mean_states_per_eV_per_atom_in_ranges_from_the_fermi_level": {"−1.5 to 0 eV": 0.96, "−0.3 to 0 eV": 0.58, "0 to 0.3 eV": 0.3, "0 to 1.5 eV": 0.52}, "shares_at_the_fermi_level_percent": {"La 5d": 34, "Sn 5p": 26, "Ni 3d": 17, "Rh 4d": 8, "La 4f": 5, "Sn 5s": 1, "the rest": 9}, "states_at_the_fermi_level_per_eV_per_atom_of_its_element": {"La 5d": 0.39, "La 4f": 0.054, "Ni 3d": 0.29, "Rh 4d": 0.26, "Sn 5s": 0.012, "Sn 5p": 0.29}}, "ground_state": {"method": "r²SCAN", "program": "our DFT code", "energy_above_hull_meV_per_atom": 13, "magnetic_order": "none"}, "notes_on_the_results": {"notes": ["Within 1.5 eV of the Fermi level the density of states, per eV and atom and averaged over about 0.1 eV, is highest (2.64) at the lower end of that range. Within 1.5 eV of the Fermi level it is lowest (0.28) at +0.25 eV."]}, "run_times": {"this_property": ["Our DFT code, r²SCAN single point with density of states (9 atoms, 324 k-points, 1,600-point k-mesh for the density of states): 33 s on 16 vCPUs (AMD EPYC)."]}}